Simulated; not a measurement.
{"formula": "Na2CaFeO4", "space_group": "I-4", "property": "relaxed structure and formation energy", "method": {"name": "r²SCAN+U (U = 2.5 eV on Fe)", "program": "dft", "known_error": "On oxides and halides with a U in our tests, it missed measured formation enthalpies by 0.03 eV per atom and volumes by 1% on average. Its competing phases and elements may have used any of our builds. Put on one zero, their energies agreed within 0.13 meV per atom in nine of ten, but about one magnetic run in fifty ended in another state."}, "notes": ["A learned potential took the relaxation's first steps, and DFT finished it. No distortion of lower symmetry was looked for, except any that an order of spins or orbitals brings, so the crystal may be unstable against one.", "The hull is built from a list of measured and predicted phases of these elements, in the same method. Most of those were relaxed by a learned potential and then loosely by DFT, which in a few left the potential's cell as it was.", "The energies of the metals with a U, and of O₂, F₂ and Cl₂, each have a shift that is fitted to measured formation enthalpies.", "A label such as Na1 counts that element's sites, in the structure's order.", "The formation energy is relative to bcc Na, fcc Ca, Fe's fitted energy and O₂'s fitted energy.", "Our list of phases has no other structure of this formula, so none was compared.", "Its gap is called direct or indirect in the zone of the magnetic cell, which is 4 times as large as the crystal's primitive cell and folds its bands.", "In our tests on oxides, the gap in r²SCAN with a U missed measured ones by 0.5 eV on average, and was about as often too wide as too narrow.", "r²SCAN+U can choose the wrong magnetic order, or give one to a crystal that really has none."], "caution": "Some of these results are doubtful; see the notes after them.", "structure": {"cell": {"a": 5.579, "c": 6.91}, "sites": [["Na", "2a", 0, 0, 0], ["Na", "2c", 0, 0.5, 0.25], ["Ca", "2b", 0, 0, 0.5], ["Fe", "2d", 0, 0.5, 0.75], ["O", "8g", 0.2109, 0.2855, 0.6573]], "relaxed_in": "r²SCAN+U (U = 2.5 eV on Fe)", "before_relaxation": {"source": "a calculated one from the Alexandria database", "space_group": "I-4", "cell": {"a": 5.621, "c": 7.292}, "sites": [["Na", "2a", 0, 0, 0], ["Na", "2c", 0, 0.5, 0.25], ["Ca", "2b", 0, 0, 0.5], ["Fe", "2d", 0, 0.5, 0.75], ["O", "8g", 0.2067, 0.2849, 0.6509]]}}, "values": {"formation_energy_eV_per_atom": -1.973, "energy_above_hull_meV_per_atom": 91, "band_gap_eV": 1.9, "gap_is_direct": true, "least_direct_gap_eV": 1.9, "density_g_per_cm3": 3.18, "volume_Å3_per_atom": 13.44, "magnetic_order": "antiferromagnetic", "kind_of_order_is_decided_in_this_method": true, "net_moment_μB_per_formula_unit": 0.0, "dimensions_of_bonding": 3, "is_polar": false, "nearest_neighbours_Å": {"Fe–O": 1.8, "Ca–O": 2.26, "Na–O": 2.28}, "neighbours": {"Na1": "4 O at 2.28 Å [NaO₄ tetrahedron, angles 103 to 123°]", "Na2": "4 O at 2.36 Å [NaO₄, with angles of 94 and 148°]", "Ca": "4 O at 2.26 Å [CaO₄ tetrahedron, angles 103 to 122°]", "Fe": "4 O at 1.80 Å [FeO₄, with angles of 97 and 138°]", "O": "1 Fe at 1.80 Å, 1 Ca at 2.26 Å and 2 Na at 2.28 and 2.36 Å"}, "shortest_distances_of_other_pairs_Å": {"Na–Na": 3.28, "Na–Ca": 3.28, "Na–Fe": 3.28, "Ca–Fe": 3.28}, "lowest_mixture_of_other_formulas": [{"formula": "Na2FeO3", "space_group": "C2/c", "share_of_atoms": 0.75, "formation_energy_eV_per_atom": -1.655, "structure_is_from": "our own calculations"}, {"formula": "CaO", "space_group": "Fm-3m", "share_of_atoms": 0.25, "formation_energy_eV_per_atom": -3.293, "structure_is_from": "the Materials Project"}], "energy_above_that_mixture_meV_per_atom": 91}, "notes_on_the_results": {"notes": ["Through its 4 O, each Na shares corners with 4 Na (Na–O–Na 90°), 4 Ca and 4 Fe. Through its 4 O, Ca shares corners with 8 Na and 4 Fe. Through its 4 O, Fe shares corners with 8 Na and 4 Ca.", "Occupations of the d shells' natural orbitals, out of 1 for each spin, with U = 2.5 eV on Fe: Fe, majority 0.99 × 3, 0.98, 0.66 and minority 0.39, 0.27 × 2, 0.20, 0.18.", "The electrons with a U may settle in several states, and this is the lowest that a search found in this cell."]}, "run_times": {"relaxation_and_ground_state": ["The learned potential PET-OMat, first guess at the structure, which DFT may not use (8 atoms): 14 s on 4 vCPUs (AMD EPYC).", "r²SCAN+U single point, 14 runs: from 6 s (8 atoms, 4×4×4 k-mesh, light settings) to 30 s (8 atoms, 8×8×8 k-mesh, spin-polarised) on 4 vCPUs (Intel Xeon), summing to 4.0 min.", "r²SCAN+U single point, 2 runs (spin-polarised): 27 s (16 atoms, 256 k-points) and 39 s (32 atoms, 128 k-points) on 16 vCPUs (Intel Xeon).", "r²SCAN+U search for the lowest filling of the orbitals, 2 runs (spin-polarised, light settings): 7 s (8 atoms, 3×3×3 k-mesh) and 25 s (32 atoms, 2×2×2 k-mesh) on 4 vCPUs (Intel Xeon).", "r²SCAN+U relaxation (8 atoms, 72 k-points, spin-polarised, 6 steps): 17 s on 4 vCPUs (Intel Xeon).", "r²SCAN+U single point with band energies, 2 runs (32 atoms, 128 k-points, spin-polarised): 44 s (bands at 3 k-points) and 62 s (bands at 24 k-points) on 16 vCPUs (Intel Xeon).", "Together these used 66 vCPU-minutes."]}}